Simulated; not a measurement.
{"film": "amorphous Ga–Zn oxide (Ga:Zn = 5:1)", "defect": "one added H", "method": "Plane-wave PAW DFT in VASP 6.6.1, with the potentials In_d, Ga_d_GW, Zn, O and H, at 450 eV, in a periodic amorphous cell of about 72 metal atoms, made self-consistent at the one k-point (¼, ¼, ¼). Each run begins with a rough one in PBEsol, which in a charged cell gives a BRMIX warning, as it starts from neutral atoms. Every run is a single point at a structure that r²SCAN relaxed in our DFT code, in a cell that a learned potential had quenched. A defect's structure is a minimum from a search about one site. It needn't be the lowest there, nor its charge the stable one. The cell has one defect for about 100 O, and a uniform background cancels any charge. Its O are matched to the perfect film's by the least movement, which also names any vacant site, and a distance from the defect is from the nearest of that site and its H. r²SCAN and LAK are meta-GGAs, and HSE06 is a screened hybrid. A quadrupole coupling, as NMR sees it, is C_Q = eQV_zz/h, where V_zz is the largest principal value in size of the electric field gradient at the nucleus, with the atoms at rest and no spin. η is that tensor's asymmetry, from 0 to 1, and near 1 the sign of C_Q means little. Q is 2.85783 for ²H, −25.58 for ¹⁷O, 772 for ¹¹⁵In, 107 for ⁷¹Ga and 122 for ⁶⁷Zn, in mb (Pyykkö, Mol. Phys. 116, 1328, 2018), the last good to 8%. The cores are frozen, so their polarisation is left out. The atoms described are any H, any hydroxyl's O, the nearest metal to any H on metal and, where electrons are trapped, the nearby metal or pair of metals whose spheres gain most s electrons in r²SCAN. Beside an H, those must also match the metals that hold the electrons in our DFT code. If that leaves no O or no metal, the most changed one is added, which is that within 4 Å whose 1s level the defect moves most, up or down. In, Ga and Zn count as bonded to O within 2.65, 2.35 and 2.5 Å, and to H within 2.45, 2.2 and 2.25, and H to O within 1.3.", "film's_making": "The film is modelled by 8 cubic, periodic and stoichiometric cells of 174 atoms, with no surface and no hydrogen of their own. A learned potential cooled each from a melt, at 10 K/ps from 1,900 to 700 K, at no pressure. r²SCAN relaxed the cells to zero pressure, though a cube keeps a shear stress of about 1 GPa, and aged them: it put a vacancy (neutral, and +2) or a proton at each O, or a hydride beside each metal atom, relaxed, undid that and relaxed again, and kept any form that was over 0.04 eV lower with no O–O or metal–metal bond. A wider search can still find lower ones. A sputtered or ALD film isn't made so, and its structure may differ.", "known_errors": "Against PySCF's r²SCAN with all electrons in 11 small molecules, the gradients at In, Ga and Zn were on average 10 to 12% too small with the usual potentials, and 2 to 4% with semicore ones, which free the next s and p shells. With either they were about 4% too small at O, and 3% too large at H. In four cells of amorphous InGaZnO₄, semicore potentials raised In's by 10%, Ga's by 9% and Zn's by 4%. No value here is corrected for that. In five defects' cells with the usual potentials, a cutoff of 600 eV or four k-points moved an element's in r²SCAN by under 1% on average. No larger cell was tried, and no second code has repeated a film.", "lab_check": "Against seven measured couplings of Zn, Ga and O in crystalline oxides and hydroxides, r²SCAN's median miss was 20%, which misses our bar of 15%, LAK's 20% and HSE06's 18%. r²SCAN's were 20 to 26% too small at three Ga, 43% at the one Zn, and up to 17% too large at three O. With semicore potentials, which we tried afterwards, its median miss was 18%. We found none at In or H, or in a film.", "series": "Quadrupole couplings: added H atoms in amorphous Ga–Zn oxide (Ga:Zn = 5:1)", "cell": {"name": "cell 6, site 142", "atoms_with_no_defect": "Ga60 Zn12 O102", "side_Å": 12.78, "film's_density_g/cm³": 5.2}, "charge": "−1", "hydrogen_is": "a hydroxyl", "atoms_within_4_Å_of_the_defect_or_described_below,_by_their_numbers_in_this_cell,_xyz_in_Å": "H 174: 0.00 0.00 0.00; O 82: 0.07 0.25 1.02; O 155: -0.20 -0.69 -1.24; Ga 4: -1.79 -0.04 1.42; Ga 23: 1.58 -1.53 -0.97; O 142: -2.45 0.60 -0.24; Ga 9: 1.25 1.42 1.79; Ga 15: -2.10 -0.52 -1.65; O 123: -1.76 -1.88 1.23; O 170: 1.68 1.28 -2.24; Zn 68: -0.07 -2.72 1.44; O 149: 1.62 -2.61 0.50; O 102: 2.36 2.00 0.38; Zn 63: 0.39 -0.02 -3.11; Ga 29: 1.38 2.69 -1.07; O 110: 3.32 -0.75 -0.66; O 97: -0.06 3.59 -0.28; O 75: 1.65 -1.65 -2.76; O 139: 0.12 2.83 2.36; O 114: -1.53 0.86 -3.29; O 148: 2.35 0.66 2.96; O 101: -3.14 -2.07 -1.08; Ga 33: 3.85 0.89 -0.03; O 81: 0.14 -2.15 3.35; Ga 8: -3.16 1.28 2.85", "about_this_form": ["A wider search in r²SCAN has since found a lower form at this site and charge.", "Its H is bonded as at charge +1, and metals nearby trap the two further electrons. Except in Ga-rich films with no In, such forms nearly always lie over their site's form at +1 in HSE06, even with the Fermi level at the conduction edge."], "nuclei": [{"nucleus": "²H of atom 174", "is": "a hydroxyl's H", "neighbours_(and_how_many_O_each_metal_has)": "nearest O at 1.054 and 1.44 Å; its O has Ga at 1.83 Å (4 O), Ga at 1.92 Å (3 O)", "C_Q_MHz": {"r²SCAN": 0.1, "LAK": 0.095, "HSE06": 0.099}, "η": {"r²SCAN": 0.22, "LAK": 0.24, "HSE06": 0.22}}, {"nucleus": "¹⁷O of atom 82", "is": "a hydroxyl's O", "neighbours_(and_how_many_O_each_metal_has)": "Ga at 1.83 Å (4 O), Ga at 1.92 Å (3 O); H at 1.054 Å", "from_the_defect_Å": 1.05, "in_the_perfect_film": "Ga at 1.81 Å (4 O), Ga at 1.81 Å (4 O), Zn at 2.03 Å (5 O)", "moved_from_there_Å": 0.98, "in_the_perfect_film_in_r²SCAN": {"C_Q_MHz": -5.01, "η": 0.9}, "C_Q_MHz": {"r²SCAN": 5.96, "LAK": 5.76, "HSE06": 6.1}, "η": {"r²SCAN": 0.46, "LAK": 0.53, "HSE06": 0.46}}, {"nucleus": "⁷¹Ga of atom 4", "is": "a metal with a share of the trapped electrons", "neighbours": "O at 1.84, 1.89 and 1.92 Å; nearest metal Ga at 2.38 Å", "from_the_defect_Å": 2.28, "in_the_perfect_film": "O at 1.80, 1.81, 1.85 and 1.88 Å; nearest metal Ga at 2.96 Å", "moved_from_there_Å": 0.49, "s_electrons_gained_in_r²SCAN": 0.12, "in_the_perfect_film_in_r²SCAN": {"C_Q_MHz": -11.7, "η": 0.73}, "C_Q_MHz": {"r²SCAN": -28.5, "LAK": -30.0, "HSE06": -30.1}, "η": {"r²SCAN": 0.52, "LAK": 0.5, "HSE06": 0.51}}, {"nucleus": "⁷¹Ga of atom 8", "is": "a metal with a share of the trapped electrons", "neighbours": "O at 1.90, 1.91, 2.13 and 2.14 Å; nearest metal Ga at 2.38 Å", "from_the_defect_Å": 4.44, "in_the_perfect_film": "O at 1.83, 1.84, 1.85 and 1.86 Å; nearest metal Ga at 2.92 Å", "moved_from_there_Å": 0.65, "s_electrons_gained_in_r²SCAN": 0.08, "in_the_perfect_film_in_r²SCAN": {"C_Q_MHz": 11.4, "η": 0.09}, "C_Q_MHz": {"r²SCAN": -30.9, "LAK": -32.3, "HSE06": -32.3}, "η": {"r²SCAN": 0.34, "LAK": 0.33, "HSE06": 0.34}}], "other_atoms_within_4_Å": {"columns": "the atom (and its neighbours), its distance from the defect in Å, C_Q in MHz in the perfect film in r²SCAN, the same here in r²SCAN, LAK and HSE06, and η here in r²SCAN", "rows": ["O 155 (Ga2Zn) 1.44 -7.02 -6.12 -5.89 -6.29 0.24", "Ga 23 (4 O) 2.40 -32.9 -34.7 -34.9 -36.1 0.77", "O 142 (Ga3) 2.53 6.42 5.57 5.14 5.79 0.22", "Ga 9 (4 O) 2.60 14.2 -20.8 -20.8 -21.7 0.09", "Ga 15 (5 O, was 4 O) 2.72 -23.6 -14.2 -14.1 -14.6 0.46", "O 123 (Ga2Zn) 2.85 4.91 5.59 5.26 5.79 0.41", "O 170 (Ga2Zn) 3.08 5.10 5.22 4.96 5.35 0.88", "Zn 68 (4 O) 3.08 -15.0 -19.6 -19.9 -20.6 0.69", "O 149 (GaZn2) 3.11 4.94 5.02 4.63 5.19 0.61", "O 102 (Ga3) 3.12 5.72 5.41 5.06 5.62 0.40", "Zn 63 (5 O, was 6 O) 3.14 10.7 -13.1 -13.5 -13.3 0.79", "Ga 29 (4 O) 3.21 27.2 24.1 23.9 24.8 0.29", "O 110 (Ga2Zn) 3.47 6.24 6.20 5.84 6.37 0.19", "O 97 (Ga3) 3.60 6.17 6.25 5.86 6.44 0.79", "O 75 (Ga2Zn) 3.62 4.87 5.25 4.90 5.41 0.59", "O 139 (Ga3) 3.68 5.48 5.68 5.35 5.86 0.38", "O 114 (Ga3Zn, was Ga2Zn2) 3.73 4.77 -3.80 -3.66 -3.94 0.76", "O 148 (Ga2, was Ga2Zn) 3.84 -3.71 -4.61 -4.31 -4.82 0.94", "O 101 (Ga3) 3.91 4.64 4.87 4.51 5.07 0.38", "Ga 33 (4 O) 3.95 -13.5 13.0 13.0 13.4 0.80", "O 81 (GaZn3) 3.99 -2.67 2.41 2.38 2.42 0.71"]}, "run_times": ["r²SCAN ground state, with core levels and field gradients, in VASP, 2 runs (174 to 175 atoms): 408 to 1,069 s each on 16 vCPUs (AMD EPYC).", "LAK ground state, with core levels and field gradients, in VASP (175 atoms): 641 s on 16 vCPUs (Intel Xeon).", "HSE06 ground state, with core levels and field gradients, in VASP (175 atoms): 3,333 s on 16 vCPUs (Intel Xeon)."]}